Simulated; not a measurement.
{"formula": "KSnBi", "space_group": "P6_3mc", "property": "spin–orbit splittings at the band edges", "method": {"name": "r²SCAN with spin–orbit coupling", "program": "dft", "known_error": "In our tests on 11 semiconductors with no atom heavier than tellurium, r²SCAN's split-off energies were typically 5% under the measured ones (in Carrier and Wei, arXiv:cond-mat/0403409), while its gaps are usually too narrow, and its spin splittings have had only one test against measurement (Sakano et al., arXiv:1205.3005)."}, "notes": ["The bands, and so the gap, were made self-consistent with spin–orbit coupling, with no atom moved.", "The ground state's gap with the coupling is from another run, whose band edges were sought in another way.", "Coordinates of k are in the reciprocal axes of the conventional cell.", "The remaining notes are on the crystal's structure and ground state.", "Without spin–orbit coupling, the gap in r²SCAN+rVV10 of a compound of Pb, Bi or Po can be far wider than the real one, as it is in PbTe and Bi₂Te₃.", "With spin–orbit coupling a gap in r²SCAN+rVV10 is usually too narrow, so it needn't be nearer the real one than the gap without."], "caution": "Some of these results are doubtful; see the notes after them.", "values": {"r²SCAN_gap_without_the_coupling_eV": 0.12, "r²SCAN_gap_with_the_coupling_eV": 0.06, "valence_top_at": "near k = (0.05, 0, 0)", "conduction_bottom_at": "near k = (0.34, 0, 0)", "valence_spin_splitting_meV": 98, "conduction_spin_splitting_meV": 110}, "structure": {"cell": {"a": 4.489, "c": 12.977}, "sites": [["K", "2b", "1/3", "2/3", 0], ["Sn", "2a", 0, 0, 0.1946], ["Bi", "2b", "1/3", "2/3", 0.3083]], "relaxed_in": "r²SCAN+rVV10", "starting_structure": "a calculated one from the Alexandria database"}, "ground_state": {"method": "r²SCAN+rVV10", "program": "dft", "energy_above_hull_meV_per_atom": 0, "magnetic_order": "none"}, "notes_on_the_results": {"notes": ["In so narrow a gap the coupling may have inverted the bands, which this calculation doesn't check.", "Without the coupling, neither edge is a threefold level that lies clear of the other bands, so no split-off energy is given.", "Spins at the valence edge: the band's two branches lie 98 meV apart. The edge lies 0.084 Å⁻¹ from Γ, where time reversal makes them meet, and 286 meV higher than the band there. That is more than the splitting, so the edge has been moved by something else, and no linear coefficient describes it. Close to Γ the band's branches part by 2αk, with α of 0.09 eV Å across [0 0 1] and next to nothing along it, which doesn't count as the edge's.", "Spins at the conduction edge: the band's two branches lie 107 meV apart. The edge is a valley away from the k-points at which time reversal makes them meet, so it has no linear coefficient. Of such points the band comes nearest to the edge at Γ, 43 meV higher, near which its branches part by 2αk, with α of 0.14 eV Å across [0 0 1] and next to nothing along it."]}, "run_times": {"this_property": ["r²SCAN single point, 2 runs (6 atoms): 6 s (50 k-points) and 10 s (243 k-points) on 4 vCPUs (Intel Xeon).", "r²SCAN single point with band energies, 4 runs (6 atoms, 147 k-points): from 9 s (bands at 14 k-points) to 11 s (bands at 13 k-points) on 4 vCPUs, summing to 41 s.", "r²SCAN+SOC single point with band energies (6 atoms, 108 k-points, with a search for the band edges over many further k-points): 24 s on 16 vCPUs (Intel Xeon).", "Together these used 10 vCPU-minutes."]}}